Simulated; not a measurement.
{"subject": "Diffusion of one Sb adatom on Al(110)", "series": ["Adatoms on Al(110), in which the adatom changes", "Sb adatoms on metals' fcc (110) faces, in which the substrate's metal changes"], "substrate": "The cell has Al₈₄ and one adatom, in 11.28 × 11.97 Å at 90°, and is 24.0 Å high. It was cut from the fcc crystal (a = 3.990 Å in r²SCAN+rVV10), with close-packed rows along x, and its lowest 36 atoms are held. The clean slab was relaxed in each semilocal method, also from one random shake, which found nothing lower by over 0.02 eV. No other reconstruction was tried, whatever the real face does.", "method": {"r²SCAN+rVV10": "Plane-wave PAW in the DFT code, with a cutoff of 450 eV (the middle of a smooth one), 3 × 3 k-points centred on Γ, Gaussian smearing of 0.15 eV extrapolated to zero, and a dipole correction. Sites and saddles were run without spin, unless a test of each found a lower magnetic state. Each site and saddle is converged to 0.03 eV/Å on DFT's own forces, and each saddle's DFT curvature along its path is negative or nearly zero, unless a doubt says otherwise. Forces had an SCF tolerance of 1e-6 eV an atom, which is looser than the default. Each energy had the default, and the program's search for lower electronic states.", "PBEsol": "Converged in the same way at its own lattice constant (+0.6%), with a cutoff of 420 eV. r²SCAN+rVV10's points didn't give its barriers, so it had a search of its own, from those paths.", "RPBE": "Converged in the same way at its own lattice constant (+1.9%), with a cutoff of 420 eV. Its points began at r²SCAN+rVV10's, and it had no search of its own for other sites or paths.", "search": "The learned potential PET-MAD-S v1.6.0 and then PET-OMAD-S v1.0.0, corrected to this case's 24 r²SCAN+rVV10 points, proposed the structures. From 7 unlike places it found 1 site and traced 2 paths between sites, and 2 exchanges with one surface atom, of which DFT followed the lowest if it came within about 0.6 eV of the hops. Every energy here is DFT's, but which sites a saddle joins, and the stability of each point in other directions, rest on that corrected potential.", "left_out": "The energies have no zero-point or thermal part, and no spin–orbit coupling. The cell is neutral, and the surface has no defects but those named."}, "known_errors": ["Against 87 measured barriers on flat faces, mostly of metals, r²SCAN+rVV10's median error is 26% (0.08 eV), more often too high than too low, which misses our mark of 20%. Between cases that share an adatom or a substrate and differ by over 0.1 eV, it has the right order in 169 of 186 pairs, with a mean error of 47% of the mean difference. The measurements have errors too, and those of different laboratories sometimes differ severalfold. On the 67 that all three have, the median errors are 25% in r²SCAN+rVV10, 26% in PBEsol and 19% in RPBE.", "Against 26 measured adsorption energies of metal atoms, nearly all on metals, r²SCAN+rVV10's median error is 26% (0.53 eV; always guessing the measured median gives 15%), and it binds too strongly in 21. That misses our mark of 10%.", "A harder search from other starts, begun on another potential, was made for 24 random cases of this sort. It changed none of 31 barriers by over 0.03 eV, and 2 more had a value in only one of the searches. Rearranged structures are only met by chance, and it met one over 0.1 eV below the usual search's lowest in 1 of those cases. In one its lowest site was 1.6 eV (20%) higher.", "In 15 random cases on flat metals, two more layers with a finer k-mesh and more vacuum changed barriers by a mean of 0.01 eV (2% of their mean size) and at most 0.03 eV, and adsorption energies by a mean of 0.04 eV (1% or less of their mean size) and at most 0.14 eV. In 1 case the larger cell gave no barrier. In one more the two cells' lowest sites were unlike structures, 2.8 eV apart.", "In 11 random cases on flat metals, a wider cell changed barriers by a mean of 0.01 eV (3% of their mean size) and at most 0.07 eV, and adsorption energies by a mean of 0.04 eV (1% of their mean size) and at most 0.11 eV. In one more the two cells' lowest sites were unlike structures, 1.1 eV apart."], "meanings": "An adsorption energy is from the clean slab and the free atom, and is negative where the atom binds. A barrier for hopping is the highest saddle on the lowest route that was found from the adatom's lowest site to a copy of it, less that site's energy. A structure counts as rearranged, and not as a site, if an atom of the slab has left its place, or if the adatom lies over 2 Å below where it would touch the slab from above (by covalent radii). In an exchange the adatom takes a surface atom's place, and that atom becomes the adatom. Its barrier also counts from the lowest site.", "energies_eV": {"barrier for hopping, in the easiest direction": {"r²SCAN+rVV10": 0.731, "PBEsol": 0.677, "RPBE": 0.63}, "barrier for hopping, in any other direction": {"r²SCAN+rVV10": 0.741, "RPBE": 0.636}, "barrier for exchange with a surface atom": {"r²SCAN+rVV10": 0.771, "PBEsol": 0.731, "RPBE": 0.671}, "adsorption energy": {"r²SCAN+rVV10": -3.723, "PBEsol": -4.06, "RPBE": -3.222}}, "not_found": ["The barrier for hopping in any other direction isn't given in PBEsol, as PBEsol's lowest route misses r²SCAN+rVV10's saddle, though it converged that at 0.68 eV. That route's top lies 0.81 eV above the site."], "agreement_between_methods": ["The barrier for hopping spans 0.101 eV among these 3 methods, or 15% of their mean size.", "The adsorption energy spans 0.838 eV among these 3 methods, or 23% of their mean size.", "Of the easiest hop and exchange, the easiest hop is lower in r²SCAN+rVV10, PBEsol and RPBE.", "They agree on the sign of each energy that more than one of them gives."], "rates_per_second": {"about": "At 25, 100, 250 and 400 °C, for crossing one copy of that saddle from the site that its barrier counts from, by transition-state theory with no tunnelling or recrossing. Every method takes r²SCAN+rVV10's prefactors, which treat the adatom alone, on a held slab, as a quantum harmonic oscillator. The prefactors haven't been checked against measurements, and an error of 0.1 eV in a barrier changes a rate 49-fold at 25 °C and 5.6-fold at 400 °C.", "hopping, in the easiest direction": {"prefactor": "9.8e11, 9.9e11, 9.9e11, 9.9e11 (from vibrations of 2.0, 2.1 and 3.5 THz at the site, and 3.5 and 4.3 THz across the saddle)", "r²SCAN+rVV10": "4.3e-1, 1.3e2, 9.0e4, 3.3e6", "PBEsol": "3.5e0, 7.1e2, 3.0e5, 8.5e6", "RPBE": "2.2e1, 3.1e3, 8.4e5, 1.9e7", "fastest_over_slowest": "51, 23, 9.4, 5.7"}, "hopping, in any other direction": {"prefactor": "1.3e12, 1.3e12, 1.3e12, 1.3e12 (from vibrations of 2.0, 2.1 and 3.5 THz at the site, and 3.3 and 3.4 THz across the saddle)", "r²SCAN+rVV10": "4.0e-1, 1.3e2, 9.7e4, 3.8e6", "RPBE": "2.4e1, 3.4e3, 9.9e5, 2.3e7", "fastest_over_slowest": "60, 26, 10, 6.1"}, "exchange with a surface atom": {"prefactor": "9.8e11, 9.9e11, 9.9e11, 9.9e11 (assumed to be that for hopping in the easiest direction, so these rates may be tenfold off or more)", "r²SCAN+rVV10": "9.1e-2, 3.8e1, 3.7e4, 1.7e6", "PBEsol": "4.3e-1, 1.3e2, 9.0e4, 3.3e6", "RPBE": "4.5e0, 8.5e2, 3.4e5, 9.4e6", "fastest_over_slowest": "49, 22, 9.2, 5.6"}}, "routes_in_r²SCAN+rVV10": {"barrier for hopping, in the easiest direction": "The route runs across the close-packed rows. On the corrected potential the route has 1 move, of 4.0 Å, and advances by (0.0, -4.0) Å.", "barrier for hopping, in any other direction": "The route runs along the close-packed rows. On the corrected potential the route has 1 move, of 2.8 Å, and advances by (-2.8, 0.0) Å.", "barrier for exchange with a surface atom": "On the corrected potential the Al atom that is pushed out ends 5.0 Å from where the adatom was, across the close-packed rows."}, "sites_and_saddles_in_r²SCAN+rVV10": {"lowest site": {"place": "a hollow of the trough", "nearest_neighbours_A": "4 Al at 2.85, 1 Al at 2.88", "height_over_the_clean_slab's_outermost_atom_A": 1.49, "most_displaced_atom_of_the_slab": "Al, by 0.14 Å", "adatom's_Bader_charge_e": -1.26, "adatom's_Hirshfeld_moment_muB": 0.0, "change_in_the_work_function_eV": 0.07, "atoms_around_the_adatom_A": "Sb 0.00 0.00 0.00; Al -1.50 1.94 -1.45; Al 1.50 1.94 -1.45; Al -1.50 -1.94 -1.45; Al 1.50 -1.94 -1.46; Al 0.00 0.00 -2.88; Al -2.87 0.00 -2.87; Al 2.87 0.00 -2.87"}, "saddle of the hop in the easiest direction": {"energy_over_the_lowest_site_eV": 0.731, "place": "a short bridge, on a row", "nearest_neighbours_A": "2 Al at 2.58", "height_over_the_clean_slab's_outermost_atom_A": 2.02, "most_displaced_atom_of_the_slab": "Al, by 0.24 Å", "adatom's_Bader_charge_e": -1.18, "adatom's_Hirshfeld_moment_muB": 0.0, "change_in_the_work_function_eV": 0.24, "adatom's_rough_share_of_the_motion_along_the_path": 0.93, "atoms_around_the_adatom_A": "Sb 0.00 0.00 0.00; Al 1.64 0.00 -1.98; Al -1.64 0.00 -1.98; Al 0.00 -1.96 -3.26; Al 0.00 1.97 -3.26; Al 1.42 -3.98 -2.03; Al 1.42 3.98 -2.03; Al -1.42 -3.98 -2.03; Al -1.42 3.98 -2.03"}, "saddle of the hop in another direction": {"energy_over_the_lowest_site_eV": 0.741, "place": "a long bridge, in the trough", "nearest_neighbours_A": "2 Al at 2.65, 2 Al at 3.16", "height_over_the_clean_slab's_outermost_atom_A": 1.62, "most_displaced_atom_of_the_slab": "Al, by 0.13 Å", "adatom's_Bader_charge_e": -1.09, "adatom's_Hirshfeld_moment_muB": 0.0, "change_in_the_work_function_eV": 0.14, "adatom's_rough_share_of_the_motion_along_the_path": 0.92, "atoms_around_the_adatom_A": "Sb 0.00 0.00 0.00; Al 0.00 -2.12 -1.59; Al 0.00 2.12 -1.59; Al -1.42 0.00 -2.82; Al 1.42 0.00 -2.83; Al 2.87 2.03 -1.63; Al 2.87 -2.03 -1.63; Al -2.87 -2.03 -1.63; Al -2.87 2.03 -1.63"}, "saddle of the exchange": {"energy_over_the_lowest_site_eV": 0.771, "nearest_neighbours_A": "1 Al at 2.67, 1 Al at 2.88, 1 Al at 2.91, 1 Al at 2.93", "height_over_the_clean_slab's_outermost_atom_A": 0.83, "most_displaced_atom_of_the_slab": "Al, by 2.73 Å, with its neighbours 2 Al at 2.68, 1 Al at 2.72, 1 Al at 2.77, 1 Sb at 2.88 Å", "adatom's_Hirshfeld_moment_muB": 0.0, "change_in_the_work_function_eV": 0.19, "adatom's_rough_share_of_the_motion_along_the_path": 0.48, "atoms_around_the_adatom_A": "Sb 0.00 0.00 0.00; Al 2.55 -0.12 -0.78; Al -1.89 -2.12 0.48; Al 0.89 1.79 -2.11; Al 0.81 -1.98 -2.00; Al -1.92 1.74 -2.00; Al -3.41 -0.28 -0.74; Al -0.54 -0.15 -3.62; Al -1.97 -2.15 -2.24; Al -0.52 3.84 -0.83; Al -0.53 -4.07 -0.74"}, "end of the exchange": {"nearest_neighbours_A": "1 Al at 2.74, 1 Al at 2.89, 1 Al at 2.92, 1 Al at 2.95, 1 Al at 3.09", "height_over_the_clean_slab's_outermost_atom_A": 0.64, "most_displaced_atom_of_the_slab": "Al, by 2.89 Å, with its neighbours 1 Al at 2.70, 2 Al at 2.71, 1 Al at 2.74, 1 Sb at 2.89 Å", "place": "in the place of the atom that it pushed out", "adatom's_Hirshfeld_moment_muB": 0.0, "change_in_the_work_function_eV": 0.17, "atoms_around_the_adatom_A": "Sb 0.00 0.00 0.00; Al 2.66 -0.02 -0.63; Al -1.84 -2.09 0.75; Al 1.05 -1.94 -1.91; Al 1.09 1.94 -1.94; Al -1.73 1.84 -1.78; Al -3.26 -0.17 -0.52; Al -1.77 -2.04 -2.00; Al -0.35 -0.04 -3.41; Al -0.34 -3.94 -0.54; Al -0.33 3.94 -0.64"}}, "in_the_other_searches": {"PBEsol": {"lowest site": {"place": "a hollow of the trough", "nearest_neighbours_A": "4 Al at 2.85, 1 Al at 2.86", "size_of_the_adatom's_moment_muB": 0.0}, "saddle of the easiest hop": {"place": "a long bridge, in the trough", "nearest_neighbours_A": "2 Al at 2.66, 2 Al at 3.10", "size_of_the_adatom's_moment_muB": 0.0}}}, "clean_surface": {"work_function_eV": {"r²SCAN+rVV10": 4.03, "PBEsol": 4.01, "RPBE": 3.91}}, "free_atom": {"moment_muB": {"r²SCAN+rVV10": 3.0, "PBEsol": 3.0, "RPBE": 3.0}}, "run_times": ["r²SCAN+rVV10 relaxation of a bulk metal in the DFT code (1 atoms): 7 s on 8 vCPUs (AMD EPYC).", "r²SCAN+rVV10 relaxation of a clean slab (84 atoms): 137 s on 16 vCPUs (AMD EPYC).", "search for sites and paths on the learned potential PET-MAD-S v1.6.0 (85 atoms): 237 s on 8 vCPUs (AMD EPYC).", "r²SCAN+rVV10 single points that steer the search in the DFT code, 4 runs (85 atoms): 10 to 14 s each on one H100.", "search for sites and paths on the learned potential PET-OMAD-S v1.0.0, corrected to the DFT points so far, 6 runs (85 atoms): 129 to 280 s each on 8 vCPUs (AMD EPYC, Intel Xeon).", "r²SCAN+rVV10 points that settle a minimum, and its search for lower states, in the DFT code, 2 runs (85 atoms): 23 to 34 s each on one H100.", "r²SCAN+rVV10 points that settle a saddle, and its search for lower states, in the DFT code, 4 runs (85 atoms): 26 to 34 s each on one H100.", "r²SCAN+rVV10 single point of a clean slab, with the search for lower states, in the DFT code (84 atoms): 140 s on 16 vCPUs (AMD EPYC).", "r²SCAN+rVV10 states of a free atom in the DFT code (1 atoms): 40 s on 8 vCPUs (AMD EPYC).", "r²SCAN+rVV10 single points for the adatom's vibrations in the DFT code, 3 runs (85 atoms): 16 to 20 s each on one H100.", "PBEsol relaxation of a bulk metal in the DFT code (1 atoms): 5 s on 8 vCPUs (AMD EPYC).", "PBEsol relaxation of a clean slab, 2 runs (84 atoms): 12 to 55 s each on 16 vCPUs (AMD EPYC).", "PBEsol single point of a clean slab, with the search for lower states, in the DFT code (84 atoms): 99 s on 16 vCPUs (AMD EPYC).", "PBEsol states of a free atom in the DFT code (1 atoms): 12 s on 8 vCPUs (AMD EPYC).", "PBEsol points that settle a minimum, and its search for lower states, in the DFT code, 2 runs (85 atoms): 19 to 22 s each on one H100.", "PBEsol points that settle a saddle, and its search for lower states, in the DFT code, 4 runs (85 atoms): 26 to 48 s each on one H100.", "PBEsol single points that steer the search in the DFT code, 2 runs (85 atoms): 11 to 34 s each on one H100.", "RPBE relaxation of a bulk metal in the DFT code (1 atoms): 6 s on 8 vCPUs (AMD EPYC).", "RPBE relaxation of a clean slab, 2 runs (84 atoms): 13 to 66 s each on 16 vCPUs (AMD EPYC).", "RPBE single point of a clean slab, with the search for lower states, in the DFT code (84 atoms): 122 s on 16 vCPUs (AMD EPYC).", "RPBE states of a free atom in the DFT code (1 atoms): 14 s on 8 vCPUs (AMD EPYC).", "RPBE points that settle a minimum, and its search for lower states, in the DFT code (85 atoms): 22 s on one H100.", "RPBE points that settle a saddle, and its search for lower states, in the DFT code, 4 runs (85 atoms): 20 to 40 s each on one H100."]}